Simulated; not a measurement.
{"formula": "Ti2Zn5Sn", "space_group": "Pbam", "property": "orbital make-up of the electronic states", "method": {"name": "r²SCAN, with Löwdin's projections of the states", "program": "our DFT code", "known_error": "In our tests on 61 crystals, our DFT code and VASP agreed within 0.05 eV on a centre and 1 point on a share nine times in ten, but another choice of orbitals often changes a share by 10 to 60% of itself, and typically moves a centre by 0.1 eV, or by 0.3 for an early metal's d and 0.7 for a metal's p."}, "notes": ["Our DFT code projects the states on free atoms' orbitals, made orthogonal by Löwdin's method, and our own script averages over energy, so counts and shares are approximate.", "A shell's centre is the mean energy of the middle 80% of its filled states, over all its element's atoms, and its marks are the means around their 10% and 90% points. Its count includes its share of the bonds, so a formally empty shell has one too.", "In our tests against measurement (in arXiv:1505.05245 and arXiv:2007.11150), r²SCAN put the d states of Zn and Cd 1.6 to 3.2 eV too high.", "Energies are from the Fermi level, and states are counted down to −17 eV. A shell may have gaps between its marks, so its centre is a mean and needn't be a level. Weight in a distant band can pull a mark far out, and the centre too.", "Densities of states are of both spins, and are converged to about 5%, except beside narrow peaks and in dips. Those at the Fermi level are averaged over about 0.1 eV, so beside a steep edge they take in its tail.", "The rest of the states lies in shells that aren't named, such as most elements' outer s, or in no orbital, as between the atoms. Most metals' empty p shells aren't projected on, so their neighbours' counts and shares take in part of that weight.", "These states are calculated without spin–orbit coupling, which would split Sn 5p."], "structure": {"cell": {"a": 5.635, "b": 11.229, "c": 3.934}, "sites": [["Ti", "4g", 0.2457, 0.3756, 0], ["Zn", "2b", 0, 0, 0.5], ["Zn", "4g", 0.231, 0.1335, 0], ["Zn", "4h", 0.0047, 0.7576, 0.5], ["Sn", "2d", 0, 0.5, 0.5]], "relaxed_in": "r²SCAN", "starting_structure": "a guess, made by putting other elements into another crystal's structure, and relaxing or resizing it with learned potentials"}, "values": {"filled_shells": {"Ti 3d": {"electrons_per_atom": 3.4, "centre_eV": -1.41, "lower_mark_eV": -4.8, "upper_mark_eV": -0.3}, "Zn 3d": {"electrons_per_atom": 10.0, "centre_eV": -7.42, "lower_mark_eV": -7.9, "upper_mark_eV": -7.0}, "Sn 5s": {"electrons_per_atom": 1.6, "centre_eV": -8.16, "lower_mark_eV": -10.3, "upper_mark_eV": -3.8}, "Sn 5p": {"electrons_per_atom": 3.6, "centre_eV": -3.71, "lower_mark_eV": -7.5, "upper_mark_eV": -1.2}}, "states_at_the_fermi_level_per_eV_per_atom": 0.41, "mean_states_per_eV_per_atom_in_ranges_from_the_fermi_level": {"−1.5 to 0 eV": 0.57, "−0.3 to 0 eV": 0.4, "0 to 0.3 eV": 0.37, "0 to 1.5 eV": 0.4}, "shares_at_the_fermi_level_percent": {"Ti 3d": 76, "Sn 5p": 3, "Zn 3d": 2, "the rest": 19}, "states_at_the_fermi_level_per_eV_per_atom_of_its_element": {"Ti 3d": 1.24, "Zn 3d": 0.01, "Sn 5s": 0.004, "Sn 5p": 0.11}}, "ground_state": {"method": "r²SCAN", "program": "our DFT code", "energy_above_hull_meV_per_atom": 0, "magnetic_order": "none"}, "notes_on_the_results": {"notes": ["Within 1.5 eV of the Fermi level the density of states, per eV and atom and averaged over about 0.1 eV, is highest (1.19) at the upper end of that range. Within 1.5 eV of the Fermi level it is lowest (0.26) at +0.90 eV."]}, "run_times": {"this_property": ["Our DFT code, r²SCAN single point with density of states (16 atoms, 252 k-points, 1,224-point k-mesh for the density of states): 52 s on 16 vCPUs (AMD EPYC)."]}}